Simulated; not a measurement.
{"formula": "Ti4GaC2", "space_group": "Cmcm", "property": "surface energy and work function", "of": {"face": "(0 2 1)", "terminations": ["Ga, with Ti at 0.54 Å beneath it as cut", "Ga, with Ti at 0.14 Å and Ti at 0.55 Å beneath it as cut"]}, "method": {"name": "r²SCAN on a slab", "program": "dft", "known_error": "In our r²SCAN tests, work functions were 0.2 eV too low on average and up to 0.7 (37 faces of 16 crystals), and five elements' mean surface energies within 21% of measurement; compounds' are untested."}, "notes": ["The surface stress is rough: in our test on one face of a metal, it went from 0.8 to 1.9 N/m with the mesh and the thickness.", "The cut isn't flat, but goes round some atoms.", "The slab's two sides differ, so its energy and stress are their means, and any pair of numbers is in the order of the terminations.", "The slab is bare and stoichiometric. A learned potential (PET-OMat) chose its cut and starting positions, from which r²SCAN relaxed it, with its middle held. A reconstruction may have been missed, and no other thickness was tried."], "structure": {"cell": {"a": 3.151, "b": 10.484, "c": 11.01}, "sites": [["Ti", "4a", 0, 0, 0], ["Ti", "4c", 0, 0.4163, 0.25], ["Ti", "8f", 0, 0.259, 0.6043], ["Ga", "4c", 0, 0.1106, 0.25], ["C", "8f", 0, 0.3652, 0.0593]], "relaxed_in": "r²SCAN", "starting_structure": "a calculated one from the Alexandria database", "slab": {"atoms": 42, "thickness_A": 14.2, "surface_cell": {"a": 3.15, "b": 12.3, "gamma": 82.6}}}, "values": {"mean_surface_energy_J_per_m2": 2.65, "work_function_eV": [4.17, 3.85], "mean_tensile_surface_stress_averaged_over_directions_N_per_m": 1.8, "outer_atoms_move_out_from_slab_middle_A": [{"Ga": 0.06}, {"Ga": 0.14}]}, "ground_state": {"method": "r²SCAN", "program": "dft", "energy_above_hull_meV_per_atom": 36, "magnetic_order": "none"}, "notes_on_the_results": {"notes": ["The cut breaks 28.6 Ti–Ti (2.79 to 3.29 Å), 18.2 Ti–Ga (2.58 to 2.99 Å) and 10.4 Ti–C (2.12 to 2.21 Å) bonds per nm², for the two new faces together.", "Another cut of this face gives 2.62 J/m², as the mean of its two sides."]}, "run_times": {"this_property": ["The learned potential PET-OMat, first guess at the structure, which DFT may not use (14 atoms): 14 s on 4 vCPUs (AMD EPYC).", "The learned potential PET-OMat, screening and relaxations of candidate slabs, 4 runs (at most 112 atoms): from 52 s (1 face) to 3.0 min (13 faces) on 16 vCPUs, summing to 6.3 min.", "r²SCAN relaxation in a fixed cell (14 atoms, 84 k-points, cell with vacuum, 6 steps): 53 s on 4 vCPUs (AMD EPYC).", "r²SCAN relaxation in a fixed cell, 4 runs (cell with vacuum): from 75 s (28 atoms, 48 k-points, 5 steps) to 2.1 min (42 atoms, 36 k-points, 7 steps) on 16 vCPUs, summing to 6.4 min.", "r²SCAN single point, 3 runs (14 atoms): from 67 s (1,080 k-points) to 1.9 min (1,260 k-points) on 4 vCPUs (AMD EPYC), summing to 4.2 min.", "r²SCAN single point, 6 runs: from 35 s (14 atoms, 1,170 k-points) to 2.8 min (42 atoms, 90 k-points, cell with vacuum) on 16 vCPUs (Intel Xeon), summing to 8.1 min.", "Together these used 5.9 vCPU-hours.", "These runs were for 5 cuts of its faces together."]}}